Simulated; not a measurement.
{"formula": "Cd2Fe3O8", "space_group": "C2", "property": "effective masses", "method": {"name": "r²SCAN+U without spin–orbit coupling or phonons, as the bare bands' conductivity masses, averaged over each edge's carriers at 300 K", "program": "The DFT code and BoltzTraP2 26.3.1"}, "notes": ["A carrier's mass is the harmonic mean over directions.", "The distance to the next band is the least at one k-point, among the states within 0.1 eV of the edge.", "A density-of-states mass is that of one band with both spins which would hold as many carriers.", "The moments are held in their order, which a real crystal may have lost at 300 K. Another order, even of nearly the same energy, can halve or double a heavy mass.", "These masses can depend strongly on the U, and with the same U two codes differed by a quarter in one of our tests. Real carriers in such a crystal may hop as small polarons, which are left out.", "Coordinates of k are in the reciprocal axes of the conventional cell.", "The remaining notes are on the crystal's structure and ground state.", "In our tests on oxides, the gap in r²SCAN with a U missed measured ones by 0.5 eV on average, and was about as often too wide as too narrow.", "r²SCAN+U can choose the wrong magnetic order, or give one to a crystal that really has none.", "With a U, an order of the d orbitals can distort a crystal far more than it really does."], "caution": "Some of these results are doubtful; see the notes after them.", "values": {"electron_mass_mₑ": 2.3, "electron_masses_by_direction_mₑ": {"at 15° from a": 1.3, "at 15° from the normal to the ab plane": 2.2, "along b": 9.7}, "electron_density_of_states_mass_mₑ": 2.5, "effective_density_of_conduction_states_at_300_K_per_cm3": 1e+20, "conduction_bottom_at": "near k = (0, 0.2, 0.5)", "distance_to_the_next_conduction_band_of_its_spin_eV": 0.55, "distance_to_the_conduction_bottom_of_the_other_spin_eV": 1.01, "hole_mass_mₑ": 5.2, "hole_masses_by_direction_mₑ": {"along b": 2.9, "at 7° from a": 6.7, "at 7° from the normal to the ab plane": 12}, "hole_density_of_states_mass_mₑ": 5.9, "effective_density_of_valence_states_at_300_K_per_cm3": 3.6e+20, "valence_top_at": "near k = (0, 0.56, 0)", "distance_to_the_next_valence_band_of_its_spin_eV": 0.43, "distance_to_the_valence_top_of_the_other_spin_eV": 0.02}, "structure": {"cell": {"a": 10.69, "b": 5.983, "c": 4.976, "beta": 108.67}, "sites": [["Cd", "4c", 0.2209, 0, 0.6589], ["Fe", "2a", 0, 0.2359, 0], ["Fe", "2a", 0, 0.7628, 0], ["Fe", "2b", 0, 0.5042, 0.5], ["O", "4c", 0.0965, 0.5153, 0.8928], ["O", "4c", 0.1043, 0.2868, 0.4072], ["O", "4c", 0.1078, 0.7144, 0.4098], ["O", "4c", 0.1103, 0.9851, 0.9644]], "relaxed_in": "r²SCAN+U (U = 2.5 eV on Fe)", "starting_structure": "a guess, made by putting other elements into another crystal's structure, and relaxing or resizing it with learned potentials"}, "ground_state": {"method": "r²SCAN+U", "program": "dft", "energy_above_hull_meV_per_atom": 86, "magnetic_order": "ferrimagnetic", "kind_of_order_is_decided_in_this_method": false}, "notes_on_the_results": {"notes": ["HSE06 puts the conduction bottom at zone-boundary point k = (0, 0, 0.5), so the electrons' masses may differ from these.", "HSE06 puts the valence top at zone-boundary point k = (1, 0, 0), so the holes' masses may differ from these.", "The gap of these bands, 0.33 eV, is well under HSE06's, 1.27, but HSE06 can overstate the gaps of such compounds, so either may be the nearer.", "The real crystal may be a metal, without these band edges.", "The remaining notes are on the crystal's structure and ground state.", "The crystal's relaxation began in space group C2/m with 13 atoms in the primitive cell, and didn't keep that symmetry.", "The magnetic order is undecided, since most of the net moment is that of Fe spins, alone or in chains or layers, on which the other spins' couplings largely cancel, and no order was obtained that differs only in that these alternate.", "Against the structure on which the magnetic orders were first compared, the lowest one's relaxation shifts atoms by up to 0.09 Å."], "on_the_method": {"known_error": "We have no test on magnets or on bands as narrow as its holes', whose masses depend strongly on the functional and the U, and whose real carriers often hop as small polarons."}}, "run_times": {"this_property": ["r²SCAN+U single point with band energies, 6 runs (13 atoms, 270 k-points, spin-polarised): from 17 s (bands at 2 k-points) to 76 s (bands at 320 k-points) on 16 vCPUs, summing to 4.5 min.", "BoltzTraP2, band interpolation and Boltzmann transport (13 atoms, 5 bands, 576 irreducible k-points): 17 s on 4 vCPUs (Intel Xeon).", "Together these used 73 vCPU-minutes."]}}